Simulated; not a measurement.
{"formula": "Li4FeCr3O8", "space_group": "C2/m", "property": "refractive index and optical absorption", "method": {"name": "r²SCAN+U by independent particles, moved to HSE06's gap, without excitons, local fields, phonons or spin–orbit coupling", "program": "dft", "known_error": "We have no test on magnets, and in our tests on 54 other crystals with direct gaps over 1.2 eV, it missed the refractive index measured below the gap by 3% on average."}, "notes": ["In a magnet one shift for all transitions is crude, and those within an ion's own shell, which colour many such crystals, are missing. Its magnetic order, with its orbitals, has less symmetry than the given structure, and so adds to any difference between polarisations. Domains, or warmth, would average that part out.", "The onsets share the error of HSE06's gap. In our tests on 44 magnetic insulators of 3d metals, HSE06 missed the measured gap, mostly an edge of absorption, by 0.7 eV on average, and was usually too wide.", "The remaining notes are on the crystal's structure and ground state.", "In our tests on oxides, the gap in r²SCAN with a U missed measured ones by 0.5 eV on average, and was about as often too wide as too narrow.", "r²SCAN+U can choose the wrong magnetic order, or give one to a crystal that really has none."], "caution": "The crystal's structure or ground state is in some doubt; see the notes after the results.", "values": {"refractive_index_at_long_wavelengths": 2.05, "electronic_permittivity": 4.22, "refractive_index_at_589_nm": 2.11, "refractive_index_at_589_nm_by_polarisation": {"perpendicular to the bc plane": 1.98, "along b": 2.17, "along c": 2.18}, "birefringence_at_long_wavelengths": 0.172, "birefringence_at_589_nm": 0.202, "abbe_number": 23, "onset_of_direct_absorption_at_1_per_μm_eV": 3.51, "onset_above_band_gap_eV": 0.01, "onset_of_direct_absorption_at_10_per_μm_eV": 3.69, "direct_absorption_at_589_nm_per_μm": 0, "efficiency_of_an_ideal_solar_cell_0.5_μm_thick_by_direct_absorption_percent": 1.2}, "structure": {"cell": {"a": 10.169, "b": 5.833, "c": 5.048, "beta": 109.33}, "sites": [["Li", "4e", 0.25, 0.25, 0], ["Li", "4i", 0.2503, 0, 0.5032], ["Fe", "2a", 0, 0, 0], ["Cr", "2b", 0, 0.5, 0], ["Cr", "4h", 0, 0.252, 0.5], ["O", "4i", 0.1134, 0, 0.7359], ["O", "4i", 0.3865, 0, 0.2558], ["O", "8j", 0.114, 0.2537, 0.2447]], "relaxed_in": "r²SCAN+U (U = 2.5 eV on Fe and 1 eV on Cr)", "starting_structure": "a calculated one from the Materials Project"}, "ground_state": {"method": "r²SCAN+U", "program": "dft", "energy_above_hull_meV_per_atom": 7, "magnetic_order": "antiferromagnetic"}, "notes_on_the_results": {"notes": ["Every transition is moved up by 1.23 eV, which makes the least direct gap 3.51 eV, as in HSE06. That is also its band gap, to within 0.02 eV. The calculated cell, of 32 atoms, is nearly 8 copies of a smaller one, whose bands it folds together, so the least direct gap here may be an indirect gap of that smaller cell.", "The transition across r²SCAN+U's least direct gap is weak: its Kane energy 2|p|²/m is 0.04 eV, as a mean over polarisations. No transition at that point up to 3.0 eV higher has a mean Kane energy of 1 eV.", "Some polarisation reaches 1 per μm at 3.51 eV, and at 3.60 eV all of them do, a spread of 0.09 eV. The first polarisation lies nearly perpendicular to the ab plane and the last nearly perpendicular to the bc plane, 74° apart.", "Up to 11 eV, the mean ε₂, smoothed by 0.1 eV, has peaks of 0.96 at 3.8 eV, 0.89 at 4.2 eV, 1.3 at 4.7 eV and 5.9 at 7.8 eV.", "The remaining notes are on the crystal's structure and ground state.", "A non-collinear magnetic order, of which none was calculated, is likely to be lower.", "In its magnetic order, a distortion shifts atoms by up to 0.02 Å, which is averaged out in the structure that is given."]}, "run_times": {"this_property": ["HSE06 single point with band energies (32 atoms, 24 k-points, bands at 5 k-points, spin-polarised): 56 s on 16 vCPUs (AMD EPYC).", "r²SCAN+U single point with independent-particle optics (32 atoms, 192 k-points, 231 bands, k·p interpolation between the k-points, spin-polarised): 8.1 min on 16 vCPUs (Intel Xeon).", "r²SCAN+U single point with independent-particle optics (32 atoms, 192 k-points, 1 k-point for the optics, 81 empty bands, spin-polarised): 2.3 min on 16 vCPUs (AMD EPYC).", "Together these used 3.0 vCPU-hours."]}}